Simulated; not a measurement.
{"step": "Ru(dmpd)2* → Ru(CH3C(CH)CHC(CH2)CH3)(dmpd)* + H*", "covered_by": "NH*, 12 in the cell, or 7.5 a nm²", "abbreviations": {"dmpd": "2,4-dimethylpentadienyl, C7H11"}, "face": "Ru(0001)", "about": "Part of a network of reactions for the thermal atomic layer deposition of Ru on itself. The slab was cut from the crystal at rev-vdW-DF2's lattice (a = 2.711, c = 4.276 Å), and is 6.4 Å thick, with its lowest 50% of atoms held. In rev-vdW-DF2's tests of this slab with Cl, CO and an adatom, a finer k-mesh than the energies' moved an energy of adsorption by up to 0.01 eV (0.5%), a wider cell (where the site was the same) by 0.01 eV (0.6%), and more held layers by 0.07 eV (3.3%), where the percentages are of those energies' mean size.", "method": "Plane-wave PAW DFT in our DFT code. rev-vdW-DF2 made the structures and vibrations, from starts that learned potentials proposed, and r²SCAN+rVV10, optB88-vdW and RPBE are single points on those structures. optB88-vdW is close kin to rev-vdW-DF2, so their agreement shows little. RPBE has no dispersion, so it binds large fragments too weakly, to the slab and to each other. A star marks what is adsorbed. Energies are electronic, with no zero-point energy unless they say so. PET-MAD ran with D3 dispersion. The slab is Ru100, with its lowest 50 atoms held, in a cell of 1.59 nm² by 27.5 Å, with a dipole correction. Its k-mesh is 2×2 shifted for structures and 3×3 shifted for energies, which are extrapolated from a Gaussian smearing of 0.2 eV. Each energy had a search for lower electronic states. rev-vdW-DF2's also tested for a magnet, and the other methods have spin only where it found one. In a bond or a structure the slab's atoms are marked (s) and the layer's (l), and z is from the slab's highest atom under the layer alone. Atoms count as bonded within 1.22 times the sum of their covalent radii plus 0.1 Å, and hollows of different stacking aren't told apart. Wavenumbers are with the slab held still, so by the reduced mass the stretch of a bond to one of its atoms is too low, by up to about half where that atom is much the lighter. The layer is held still too, so the stretch of a heavy atom's bond to one of its light atoms can be several times too low. The layer's copies are spectators, and whatever the equation names is added to them. Every structure has that same count, which stay whole on the slab but are arranged anew, and its energy is taken against the layer alone, as its own search arranged it, which needn't be the lowest way. What is added can squeeze the spectators into the rest of a small cell, which can cost more than on a wide face at this coverage. Only a metal atom that is added, bare or in a complex, may bond to spectators, and not if one of its ligands is their like. Any other bond to one counts as another species, and so as another step. Whether such a layer would form, or last at a process's temperature, isn't tested here. Each reactant and product is at its lowest found, in a cell of its own with the whole layer. But Ru(dmpd)2* was sought by landing the free molecule, so a lower form may lie behind a barrier. A path may pass through such a form, and the values still count from the given one.", "the_layer_alone_in_rev-vdW-DF2": {"copies_by_their_bonds": {"N to 3 Ru": 12}}, "search": "The learned potential PET-MAD began 18 scans and 40 guesses with the bonds half made, tried tops in 64 further arrangements of the spectators, and refined the lowest. A further search put DFT's top on the clean face among the spectators. DFT tried only the lowest few paths, and a lower one may exist. Moves between sites, of the spectators too, are taken to be faster than the step.", "known_errors": ["Against 15 barriers of small molecules on Ru, Rh, Ir and NiAl, derived from measurements (three are those of functionals that match molecular beams, one of them RPBE), the mean absolute error was 0.41 eV (46% of the mean size) in rev-vdW-DF2, 0.50 (55%) in r²SCAN+rVV10, 0.35 (39%) in optB88-vdW and 0.16 (18%) in RPBE. On average rev-vdW-DF2 put the 7 from the gas 0.56 eV (77%) too low, the 5 splittings on the surface 0.29 eV (31%) too low and the 3 recombinations 0.28 eV (22%) too high. In rev-vdW-DF2, 29 differences between them of over 0.2 eV (0.87 on average) were 58% off, and 86% had the right sign. So rev-vdW-DF2 missed our pass mark (0.2 eV and 25%, with differences under 50% off and 85% right in sign). RPBE met it. Trends between faces are barely tested. No measured case had a halogen, a precursor or a large ligand, or was on Mo or a silicide.", "In all 26 whole reactions that were checked against tabulated enthalpies (of metal halides, carbonyls and RuO₄), all four methods put the way from the gaseous precursor to the film too far uphill, by a mean 1.6 to 1.9 eV a molecule (47% to 57% of the mean size). Their spread doesn't show this error, and how it's shared among the steps is unknown.", "That check is of clean faces. Among spectators only two values were checked, water's binding among O on Ru and CO's barrier to burning among O on Rh (with 0.44 of a layer, against the measured 0.5), and the mean absolute error was 0.18 eV (20% of the mean size) in rev-vdW-DF2, 0.33 (37%) in r²SCAN+rVV10, 0.18 (21%) in optB88-vdW and 0.27 (30%) in RPBE. These are too few for a pass.", "A lower arrangement may exist. A fragment that is no step's reactant has seldom had such a start.", "Of 161 random states and tops on covered faces, a search twice as long from another seed found one lower by over 0.1 eV for 29 (18%), by 1.12 eV at most, and only a higher one for 25. It found one for 1 of the 2 that had none.", "In 14 random cases with no spin in the narrower cells, VASP's r²SCAN+rVV10 gave the saddles' heights over their two ends within 0.008 eV of this program's on average (1.0% of their mean size), and 0.04 eV at worst."], "outcome": "The top is a saddle that was converged on DFT's forces, with a negative curvature along its mode. DFT relaxations from its two sides gave the structures before and after it. Those could stop at 0.05 eV/Å, so either may be a shelf and no true minimum.", "top_above_the_reactants_eV": {"covered": {"rev-vdW-DF2": 0.57, "r²SCAN+rVV10": 0.31, "optB88-vdW": 0.79, "RPBE": 1.92, "range": "1.61 eV, 179% of their mean size (0.48 eV without RPBE)"}, "clean": {"rev-vdW-DF2": 0.23, "r²SCAN+rVV10": 0.25, "optB88-vdW": 0.29, "RPBE": 0.35}}, "top_above_the_free_molecule_eV": {"covered": {"rev-vdW-DF2": 0.31, "r²SCAN+rVV10": -0.23, "optB88-vdW": 0.32, "RPBE": 3.3, "range": "3.53 eV, 339% of their mean size (0.55 eV without RPBE)", "signs": "differ"}, "clean": {"rev-vdW-DF2": -1.23, "r²SCAN+rVV10": -1.71, "optB88-vdW": -1.13, "RPBE": 1.31}}, "rise_of_the_top_from_the_clean_face_eV": {"rev-vdW-DF2": 1.53, "r²SCAN+rVV10": 1.47, "optB88-vdW": 1.45, "RPBE": 2.0, "range": "0.55 eV, 34% of their mean size (0.08 eV without RPBE)", "signs": "agree"}, "rates": {"about": "By transition-state theory, at kT/h over the highest in free energy of the top and the two sides, with no tunnelling, diffusion or count of equivalent paths. Where two fragments meet, a constant is per site, and is to be multiplied by both coverages. The adsorbate's atoms vibrate harmonically on a rigid slab, with imaginary modes and those under 50 cm⁻¹ raised to that, which understates the entropy of what is loosely bound. They leave out the layer's own vibrations and the entropy of its arrangements. The products apart have no energy here, so no rise to them is counted.", "°C": [200, 300, 400], "forward": {"rev-vdW-DF2_zero_point_change_to_the_top_eV": -0.24, "rev-vdW-DF2_prefactor_over_the_top_at_300_°C_per_s": "2.2e+12", "log10_rate_constant_per_s": {"rev-vdW-DF2": [8.8, 9.5, 9.9], "r²SCAN+rVV10": [11.6, 11.7, 11.9], "optB88-vdW": [6.4, 7.5, 8.3], "RPBE": [-5.7, -2.5, -0.2], "range": [17.3, 14.2, 12.1], "range_without_RPBE": [5.2, 4.2, 3.6]}}, "from_the_gas": {"about": "Of an ideal gas that is trapped at every collision, and then either leaves or takes this step, on 15 sites a nm². It assumes a free way to where the path begins, which may be a ready hole in the layer, so the real chance may be orders of magnitude lower.", "collisions_per_site_and_s_at_10_Pa": [4700.0, 4300.0, 4000.0], "log10_chance_per_collision_if_the_way_in_is_free": {"rev-vdW-DF2": [-6.1, -5.8, -5.5], "r²SCAN+rVV10": [-0.5, -1.1, -1.5], "optB88-vdW": [-6.3, -5.9, -5.7], "RPBE": [-38.0, -32.1, -28.0], "range": [37.5, 31.0, 26.5], "range_without_RPBE": [5.8, 4.8, 4.2]}}}, "in_rev-vdW-DF2": {"apart": {"Ru(dmpd)2*": "no bond to the slab"}, "along_the_path": {"before": {"eV_against_the_top_on_the_structures_mesh": -0.4, "parting_C31–H32_Å": 1.14, "bonded": "C to 1 Ru; C to 3 Ru"}, "top": {"eV_against_the_top_on_the_structures_mesh": 0.0, "parting_C31–H32_Å": 1.58, "bonded": "C to 1 Ru; C to 3 Ru; H to 1 Ru (×2)"}, "after": {"eV_against_the_top_on_the_structures_mesh": -0.85, "parting_C31–H32_Å": 3.13, "bonded": "C to 1 Ru (×2); C to 3 Ru; H to 3 Ru; H to 1 Ru"}}, "at_the_top": {"bonds_to_the_slab_Å": {"C30–Ru(s)": [2.42], "C31–Ru(s)": [2.13, 2.13, 2.26], "H32–Ru(s)": [1.72], "H33–Ru(s)": [1.91]}, "own_bonds_Å": {"Ru1–C2": 2.19, "Ru1–C5": 2.18, "C2–C5": 1.43, "C5–C6": 1.51, "Ru1–C10": 2.21, "C5–C10": 1.44, "Ru1–C12": 2.18, "C10–C12": 1.42, "Ru1–C13": 2.12, "C12–C13": 1.45, "C12–C16": 1.51, "Ru1–C20": 2.21, "Ru1–C23": 2.22, "C20–C23": 1.41, "C23–C24": 1.5, "Ru1–C28": 2.2, "C23–C28": 1.41, "Ru1–C30": 2.43, "C28–C30": 1.45, "C30–C31": 1.48, "C31–H33": 1.17, "C30–C34": 1.53}, "bader_charge_e": -0.44, "bader_charges_e": {"Ru1": 0.69, "C2": -0.11, "C5": -0.08, "C6": 0.02, "C10": -0.11, "C12": -0.06, "C13": -0.1, "C16": 0.02, "C20": -0.23, "C23": -0.04, "C24": 0.03, "C28": -0.09, "C30": -0.12, "C31": -0.37, "C34": -0.01}, "work_function_eV": {"the_layer_alone": 3.21, "with_it": 3.14}, "wavenumbers_cm-1": "846i 34 42 53 58 79 102 111 127 134 177 184 195 199 209 213 226 239 247 267 288 303 333 348 376 383 404 410 412 427 431 462 493 515 526 537 589 592 633 757 780 806 816 842 844 848 858 881 883 899 949 956 960 966 974 982 985 995 1011 1015 1019 1026 1043 1100 1172 1190 1246 1262 1320 1329 1332 1339 1346 1350 1352 1362 1411 1414 1422 1427 1429 1429 1435 1440 1446 1448 1452 1470 1480 1489 2225 2666 2901 2904 2909 2913 2954 2957 2962 2975 2979 2984 2991 3008 3011 3014 3019 3029 3058 3095 3101", "to_the_nearest_spectators_Å": ["H22–H(l) 2.04", "H26–H(l) 2.23", "H9–H(l) 2.52"], "structure_Å": "Ru1 0.00 0.00 3.78; C2 1.31 -0.38 5.50; H3 0.75 -0.20 6.41; H4 2.32 0.04 5.54; C5 1.18 -1.57 4.73; C6 2.39 -2.24 4.12; H7 3.23 -1.54 4.04; H8 2.72 -3.06 4.78; H9 2.19 -2.67 3.13; C10 -0.11 -2.12 4.38; H11 -0.09 -2.97 3.68; C12 -1.38 -1.50 4.55; C13 -1.47 -0.25 5.28; H14 -1.08 -0.17 6.30; H15 -2.42 0.28 5.15; C16 -2.57 -2.12 3.87; H17 -2.34 -2.47 2.85; H18 -2.94 -2.98 4.46; H19 -3.40 -1.40 3.81; C20 -1.40 1.12 2.48; H21 -1.10 0.44 1.64; H22 -2.47 1.19 2.69; C23 -0.55 2.05 3.12; C24 -1.14 3.16 3.93; H25 -2.00 2.81 4.52; H26 -1.50 3.95 3.25; H27 -0.41 3.60 4.63; C28 0.85 1.89 3.05; H29 1.44 2.59 3.65; C30 1.67 0.96 2.30; C31 1.36 -0.18 1.40; H32 0.08 -1.08 1.67; H33 2.16 -0.99 1.64; C34 3.13 1.03 2.77; H35 3.74 0.21 2.34; H36 3.19 0.99 3.87; H37 3.58 1.98 2.44; Ru(s) 1.45 1.36 -0.08; Ru(s) 0.05 -1.04 -0.05; Ru(s) 2.75 -1.02 -0.17; H(l) -3.88 -0.19 2.20; H(l) 0.09 5.19 2.32; H(l) 1.37 -4.88 2.25"}}, "notes": ["Ru(dmpd)2* is bound differently on the clean face (C to 1 Ru (×2); C to 3 Ru), so the two faces' values are of unlike states.", "In RPBE the reactant lies above the free molecule at this structure, so barriers and rates from that state mean little there."], "run_times": ["a search for a fragment's layers with the learned potential PET-MAD (162 atoms): 2,599 s on 16 vCPUs (AMD EPYC).", "anneals by molecular dynamics, and relaxations with a learned potential, and not DFT (124 atoms): 93 s on one shared H100.", "relaxations with a learned potential, and not DFT (124 atoms): 1 s on one shared H100.", "rev-vdW-DF2 relaxation of a slab in our DFT code, 4 runs (124 atoms): 105 to 121 s each on 16 vCPUs (AMD EPYC).", "rev-vdW-DF2 single point on a slab in our DFT code, with a search for lower electronic states, 3 runs (124 atoms): 66 to 900 s each on 16 vCPUs (AMD EPYC).", "a search for a fragment's poses with the learned potential PET-MAD (137 atoms): 585 s on 16 vCPUs (AMD EPYC).", "a search for a step's saddles with the learned potential PET-MAD, 3 runs (137 to 161 atoms): 578 to 1,326 s each on 16 vCPUs (AMD EPYC).", "a search for a fragment's poses among spectators with the learned potential PET-MAD (161 atoms): 506 s on 16 vCPUs (AMD EPYC).", "rev-vdW-DF2 search for a saddle and its ends in our DFT code, with the learned potential PET-MAD choosing the steps, 3 runs (161 atoms): 2,242 to 3,904 s each on 16 vCPUs (AMD EPYC, Intel Xeon).", "r²SCAN+rVV10 single point on a slab in our DFT code, with a search for lower electronic states, 2 runs (124 to 161 atoms): 358 to 593 s each on 16 vCPUs (AMD EPYC).", "optB88-vdW single point on a slab in our DFT code, with a search for lower electronic states, 2 runs (124 to 161 atoms): 111 to 126 s each on 16 vCPUs (AMD EPYC).", "RPBE single point on a slab in our DFT code, with a search for lower electronic states, 2 runs (124 to 161 atoms): 78 to 286 s each on 16 vCPUs (AMD EPYC, Intel Xeon).", "a run of our DFT code that needed more memory (161 atoms): 424 s on 16 vCPUs (AMD EPYC).", "rev-vdW-DF2 single point on a slab in our DFT code, with a search for lower electronic states (161 atoms): 646 s on 32 vCPUs (AMD EPYC).", "rev-vdW-DF2 force constants of an adsorbate by finite differences in our DFT code, 7 runs (161 atoms): 1,150 to 8,475 s each on 16 vCPUs (AMD EPYC, Intel Xeon)."]}